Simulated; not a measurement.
{"formula": "NbNiSb", "space_group": "Pnma", "property": "band gap", "method": {"name": "HSE06, without phonons or spin–orbit coupling, but for the values that name the coupling", "program": "dft", "known_error": "In our tests HSE06 closed several narrow gaps, of up to 0.3 eV, and an optical one of 0.75 eV. A zero can also be false where the real crystal has a lower symmetry."}, "values": {"band_gap_eV": 0.0, "band_gap_with_spin_orbit_eV": 0.0}, "structure": {"cell": {"a": 6.644, "b": 3.849, "c": 7.763}, "sites": [["Nb", "4c", 0.0032, 0.25, 0.1575], ["Ni", "4c", 0.1948, 0.25, 0.5984], ["Sb", "4c", 0.3145, 0.25, 0.8979]], "relaxed_in": "r²SCAN", "starting_structure": "a calculated one from the Alexandria database"}, "ground_state": {"method": "r²SCAN", "program": "dft", "energy_above_hull_meV_per_atom": 90, "band_gap_eV": 0.0, "band_gap_with_spin_orbit_eV": 0.0, "magnetic_order": "none"}, "notes_on_the_results": {"notes": ["The valence and conduction bands overlap, by at least 0.32 eV.", "When HSE06 is made self-consistent with spin–orbit coupling, any gap is still under 0.05 eV."]}, "run_times": {"this_property": ["HSE06 single point with band energies (12 atoms, 72 k-points, bands at 10 k-points): 79 s on 16 vCPUs (Intel Xeon).", "HSE06+SOC single point with band energies (12 atoms, 72 k-points, bands at 2 k-points): 6.6 min on 32 vCPUs (Intel Xeon).", "Together these used 3.9 vCPU-hours."]}}